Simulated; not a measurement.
{"material": "amorphous SiO₂/largely crystalline HfO₂ with an oxide layer of 50% Cs and 50% Sc", "family": "dipole layers between amorphous silica and largely crystalline hafnia", "design": {"dopant": "Cs", "codopant": "Sc", "share": 50}, "added_cations_1e14_per_cm2": {"Cs": 3.63, "Sc": 3.63}, "method": "Learned potentials made this structure. NEP89 quenched the two films, and PET-MAD relaxed them, and then, with every mass set to 25 u, melted the middle of the stack at 5000 K, held it at 3200 K for 4.5 ps, cooled it to 1400 K in 9 ps and then to 100 K, and relaxed it. r²SCAN at 500 eV (PAW, Γ point, dipole correction) then relaxed it for up to 12 steps, towards 0.12 eV/Å. Atoms tagged 0 stayed where the potentials put them, and those tagged 2 moved as one body. The undoped stacks' and crystalline oxides' values were calculated beforehand in the DFT code, with the same PAW files. A threshold shift is the vacuum step of a blank, which is the same stack with a layer of HfO₂, less this stack's.", "check_against_measurements": "This method missed its check: for six elements, differences between mean shifts were 0.32 V off, where 0.25 was allowed and predicting no change gives 0.44. That supports a large change's direction, and not its size. The other quantities are unchecked. No measured shift was compared for Cs. Measured with Sc alone, in other stacks: −0.05 V for a whole film of its oxide, with fixed charge taken out (Adachi et al., ECS Transactions 11(4), 157, 2007).", "limits": "There is no silicon channel, gate metal or fixed charge, and the layer was put at the interface by hand. The potentials have no explicit long-range electrostatics. PET-MAD's energies favour large dipoles more than r²SCAN's do, so it probably exaggerates differences between layers. The slab's free faces can set its gap. The melt's height is fixed by an assumed volume for each oxide, which the added thickness mostly repeats.", "note": "This is one small glass. Its step scatters from glass to glass by 0.6 to 1.2 V, depending on the layer, so only the mean of many is a prediction. A state's shares are as the DFT code divides it among the atoms, and another division would give other shares.", "zero_of_the_shifts": "The blank only adds HfO₂ to HfO₂, which should shift nothing, yet its vacuum step lies 0.26 ± 0.05 V from that of the stack with no layer, for an unknown cause. So the zero of these shifts is unsure by about that much, and those from the blank were mostly more negative than the measured ones.", "threshold_shift_of_all_cells_V": {"mean": -1.004, "standard_error": 0.094, "cells": 127, "mean_from_the_stack_with_no_layer": -0.738}, "r2SCAN": {"vacuum_step_hafnia_less_silica_eV": 1.115, "slab_gap_eV": 3.225, "highest_filled_state_shares": {"O": 0.95, "Si": 0.0, "Hf": 0.05, "Cs": 0.0, "Sc": 0.0}, "lowest_empty_state_shares": {"O": 0.71, "Si": 0.25, "Hf": 0.0, "Cs": 0.03, "Sc": 0.0}, "threshold_shift_V": -3.038, "largest_force_left_eV_per_angstrom": 0.111, "dopants": {"Cs": {"effective_coordination_number": 7.86, "oxygen_bond_angstrom": 3.169, "share_of_its_oxygens_on_Si": 0.67, "share_of_its_oxygens_on_Hf": 0.3}, "Sc": {"effective_coordination_number": 4.61, "oxygen_bond_angstrom": 2.06, "share_of_its_oxygens_on_Si": 0.21, "share_of_its_oxygens_on_Hf": 0.71}}, "Si_O_Si_bridges": 46, "oxygens_on_one_Si": 4, "O_O_bonds": 0}, "structure_from_the_learned_potentials": {"cell_angstrom": [10.5, 10.5, 29.0], "elements": "O O O O O Si O Si O O O O Si O Si O Si O Si O O O O Si O Si Si Si O Si O O O Si O Si Si O Si Si O O Si O O Si O Si O O O O O O O Si Si O O O O Si O O O O O O Si O O Si O O O O Hf O Hf Hf Hf Hf O O O O O O O Hf O O O O O O Hf O Hf Hf O O O O O O Hf O O O O Hf O Hf O O O Hf O Hf O O O O Hf O O O O O Hf Hf Hf O O Hf Hf O O Hf O Hf Hf Hf O Cs Sc O O O O Cs O Cs O Sc Sc Cs O Sc", "tags": "1110100010101001100111111110100100011111110100100011001110100000010000101121112222212122212111212212111121221121212122222211221222121111121121121111111111111111", "positions_angstrom": [[3.981, 1.984, 9.837], [2.305, 7.85, 9.765], [3.155, 5.622, 11.96], [7.817, 4.798, 7.768], [0.047, 4.075, 11.858], [1.522, 1.25, 6.017], [5.402, 3.393, 7.511], [4.64, 0.647, 6.148], [6.524, 10.406, 12.685], [2.52, 8.545, 5.197], [4.177, 4.774, 9.542], [1.077, 5.396, 6.498], [4.345, 0.534, 9.196], [9.558, 6.74, 7.729], [8.636, 4.002, 6.612], [9.553, 0.939, 9.094], [2.991, 8.824, 13.455], [3.071, 0.876, 5.903], [10.462, 2.067, 8.371], [4.285, 9.011, 12.456], [3.22, 7.436, 14.277], [7.623, 6.717, 9.609], [2.719, 10.08, 14.42], [9.898, 5.43, 11.224], [10.456, 1.369, 11.503], [1.204, 8.112, 10.957], [5.106, 10.278, 11.947], [1.106, 8.886, 5.914], [5.814, 5.902, 11.33], [4.436, 5.568, 5.516], [0.708, 10.421, 5.454], [0.703, 2.901, 9.555], [4.964, 9.688, 5.515], [10.241, 6.297, 6.31], [1.336, 2.779, 5.412], [7.88, 9.522, 12.37], [4.403, 5.096, 11.149], [8.386, 10.26, 10.983], [3.773, 2.348, 11.426], [9.854, 0.169, 10.525], [4.754, 3.585, 11.741], [9.551, 4.98, 9.7], [2.011, 4.146, 6.044], [0.299, 9.374, 10.423], [1.316, 8.785, 7.541], [4.153, 4.334, 7.996], [2.23, 2.686, 11.755], [5.995, 3.208, 5.987], [0.04, 7.7, 5.532], [4.352, 5.691, 7.137], [0.309, 6.758, 11.21], [8.937, 9.517, 13.505], [7.597, 3.036, 5.881], [9.241, 5.176, 5.642], [2.968, 10.23, 9.064], [0.74, 2.768, 11.156], [7.24, 6.637, 11.203], [9.753, 3.099, 7.353], [7.252, 8.068, 11.894], [5.626, 4.54, 5.122], [3.855, 8.33, 7.436], [4.02, 8.399, 5.806], [4.667, 7.1, 5.07], [5.421, 1.825, 5.383], [1.115, 1.322, 7.562], [5.31, 10.317, 10.301], [2.792, 3.655, 7.397], [5.012, 0.698, 7.733], [2.661, 8.774, 8.458], [3.067, 4.83, 5.002], [0.924, 4.69, 14.86], [8.626, 5.834, 8.698], [3.747, 4.645, 15.104], [2.244, 6.583, 16.651], [2.246, 1.863, 23.997], [0.564, 0.307, 18.327], [2.158, 6.744, 18.69], [5.677, 10.144, 20.244], [7.496, 8.261, 23.57], [2.244, 5.674, 22.474], [0.496, 8.262, 23.572], [0.496, 3.01, 23.572], [7.496, 6.788, 22.182], [7.588, 0.324, 18.426], [0.495, 9.512, 21.987], [8.245, 2.386, 17.192], [0.496, 1.539, 22.182], [5.747, 7.116, 23.996], [0.496, 4.262, 21.989], [3.846, 9.402, 19.713], [9.244, 9.555, 23.943], [5.404, 1.674, 16.226], [2.275, 5.461, 20.324], [3.26, 4.681, 18.029], [9.245, 1.863, 23.996], [8.202, 5.688, 17.675], [3.996, 8.261, 23.573], [7.495, 1.538, 22.182], [2.263, 1.567, 18.542], [5.745, 5.674, 22.474], [7.245, 7.729, 18.89], [2.151, 2.905, 20.071], [0.489, 5.418, 18.296], [3.443, 10.41, 17.981], [2.245, 7.114, 23.998], [0.459, 7.95, 18.357], [5.745, 0.425, 22.471], [9.246, 7.114, 23.997], [5.474, 5.377, 20.079], [2.227, 8.217, 20.128], [3.994, 4.26, 21.991], [0.515, 9.393, 19.863], [7.495, 9.512, 21.986], [9.353, 6.755, 18.879], [3.994, 9.511, 21.989], [9.31, 8.293, 20.217], [2.243, 9.556, 23.946], [2.245, 0.426, 22.472], [0.496, 6.789, 22.183], [9.246, 0.426, 22.471], [5.746, 1.865, 23.997], [5.745, 4.306, 23.948], [4.498, 2.321, 18.95], [9.474, 5.544, 20.381], [7.496, 3.01, 23.572], [3.996, 1.538, 22.183], [5.713, 6.397, 16.455], [3.995, 6.787, 22.186], [7.493, 4.261, 21.989], [2.243, 4.305, 23.949], [7.595, 9.446, 19.91], [9.246, 5.675, 22.473], [6.343, 5.922, 18.271], [4.832, 9.148, 15.91], [6.044, 3.955, 17.644], [6.4, 1.963, 17.865], [3.91, 4.048, 19.877], [9.245, 4.304, 23.945], [2.311, 0.229, 20.289], [9.435, 1.574, 18.58], [5.746, 9.556, 23.945], [0.41, 4.052, 19.873], [4.071, 7.393, 16.24], [3.996, 3.01, 23.573], [9.306, 0.236, 20.307], [7.19, 2.66, 10.175], [2.498, 5.494, 13.928], [8.433, 5.713, 11.909], [4.044, 7.691, 18.373], [0.6, 2.858, 17.999], [2.75, 2.184, 16.597], [8.088, 4.478, 15.1], [9.341, 2.878, 19.974], [0.226, 1.106, 14.667], [1.771, 8.542, 12.392], [4.299, 3.544, 16.594], [3.849, 0.314, 16.009], [7.689, 8.856, 15.958], [4.248, 1.11, 12.319], [1.478, 4.497, 16.692]]}, "structure_after_r2SCAN": {"cell_angstrom": [10.5, 10.5, 29.0], "elements": "O O O O O Si O Si O O O O Si O Si O Si O Si O O O O Si O Si Si Si O Si O O O Si O Si Si O Si Si O O Si O O Si O Si O O O O O O O Si Si O O O O Si O O O O O O Si O O Si O O O O Hf O Hf Hf Hf Hf O O O O O O O Hf O O O O O O Hf O Hf Hf O O O O O O Hf O O O O Hf O Hf O O O Hf O Hf O O O O Hf O O O O O Hf Hf Hf O O Hf Hf O O Hf O Hf Hf Hf O Cs Sc O O O O Cs O Cs O Sc Sc Cs O Sc", "tags": "1110100010101001100111111110100100011111110100100011001110100000010000101121112222212122212111212212111121221121212122222211221222121111121121121111111111111111", "positions_angstrom": [[3.95, 1.97, 9.822], [2.309, 7.816, 9.731], [3.104, 5.476, 11.95], [7.817, 4.798, 7.768], [0.056, 4.069, 11.834], [1.522, 1.25, 6.017], [5.402, 3.393, 7.511], [4.64, 0.647, 6.148], [6.564, 10.38, 12.599], [2.52, 8.545, 5.197], [4.171, 4.756, 9.535], [1.077, 5.396, 6.498], [4.351, 0.54, 9.186], [9.558, 6.74, 7.729], [8.636, 4.002, 6.612], [9.586, 0.901, 9.068], [3.276, 8.496, 13.293], [3.071, 0.876, 5.903], [10.462, 2.067, 8.371], [4.407, 8.847, 12.154], [3.664, 7.118, 14.021], [7.615, 6.696, 9.608], [3.104, 9.705, 14.323], [9.9, 5.411, 11.196], [10.376, 1.373, 11.491], [1.248, 8.059, 10.965], [5.16, 10.209, 11.842], [1.106, 8.886, 5.914], [5.802, 5.838, 11.323], [4.436, 5.568, 5.516], [0.708, 10.421, 5.454], [0.702, 2.885, 9.56], [4.964, 9.688, 5.515], [10.241, 6.297, 6.31], [1.336, 2.779, 5.412], [7.904, 9.47, 12.289], [4.383, 5.026, 11.163], [8.388, 10.151, 10.859], [3.765, 2.28, 11.43], [9.868, 0.13, 10.513], [4.772, 3.503, 11.702], [9.559, 4.961, 9.67], [2.011, 4.146, 6.044], [0.398, 9.393, 10.496], [1.316, 8.785, 7.541], [4.153, 4.334, 7.996], [2.214, 2.57, 11.752], [5.995, 3.208, 5.987], [0.04, 7.7, 5.532], [4.352, 5.691, 7.137], [0.262, 6.764, 11.15], [9.046, 9.482, 13.334], [7.597, 3.036, 5.881], [9.241, 5.176, 5.642], [2.98, 10.219, 9.067], [0.73, 2.738, 11.168], [7.22, 6.581, 11.203], [9.753, 3.099, 7.353], [7.252, 8.009, 11.89], [5.626, 4.54, 5.122], [3.855, 8.33, 7.436], [4.02, 8.399, 5.806], [4.667, 7.1, 5.07], [5.421, 1.825, 5.383], [1.115, 1.322, 7.562], [5.393, 10.341, 10.209], [2.792, 3.655, 7.397], [5.012, 0.698, 7.733], [2.661, 8.774, 8.458], [3.067, 4.83, 5.002], [1.182, 4.087, 14.762], [8.626, 5.834, 8.698], [3.984, 3.944, 14.733], [2.806, 5.998, 16.178], [2.756, 1.173, 23.658], [1.061, -0.376, 18.004], [2.672, 6.054, 18.279], [6.177, 9.491, 19.93], [8.006, 7.57, 23.231], [2.754, 4.984, 22.136], [1.005, 7.572, 23.234], [1.006, 2.32, 23.233], [8.006, 6.097, 21.843], [8.046, -0.268, 18.118], [1.005, 8.822, 21.649], [8.788, 1.78, 16.88], [1.006, 0.849, 21.844], [6.256, 6.426, 23.657], [1.006, 3.572, 21.651], [4.364, 8.736, 19.413], [9.753, 8.864, 23.605], [5.929, 1.191, 15.875], [2.777, 4.808, 19.965], [3.774, 4.108, 17.685], [9.754, 1.173, 23.657], [8.637, 5.154, 17.276], [4.506, 7.57, 23.235], [8.004, 0.848, 21.843], [2.746, 0.878, 18.264], [6.255, 4.984, 22.135], [7.678, 7.127, 18.557], [2.675, 2.244, 19.728], [1.015, 4.728, 17.946], [3.988, 9.78, 17.673], [2.755, 6.424, 23.66], [0.963, 7.261, 17.979], [6.254, -0.265, 22.133], [9.755, 6.424, 23.659], [5.973, 4.752, 19.711], [2.743, 7.524, 19.724], [4.503, 3.57, 21.652], [1.015, 8.681, 19.521], [8.005, 8.821, 21.648], [9.857, 6.068, 18.527], [4.503, 8.82, 21.65], [9.801, 7.607, 19.838], [2.753, 8.865, 23.608], [2.754, -0.265, 22.134], [1.006, 6.098, 21.844], [9.755, -0.264, 22.132], [6.255, 1.174, 23.658], [6.254, 3.616, 23.61], [5.086, 1.736, 18.631], [9.979, 4.859, 20.023], [8.005, 2.32, 23.234], [4.505, 0.848, 21.845], [6.14, 5.812, 16.021], [4.505, 6.097, 21.847], [8.003, 3.571, 21.65], [2.752, 3.615, 23.61], [8.084, 8.805, 19.58], [9.755, 4.985, 22.135], [6.765, 5.377, 17.899], [5.475, 8.701, 15.552], [6.567, 3.416, 17.254], [6.921, 1.423, 17.531], [4.421, 3.421, 19.556], [9.755, 3.614, 23.607], [2.822, -0.458, 19.956], [9.914, 0.894, 18.295], [6.256, 8.866, 23.607], [0.908, 3.384, 19.57], [4.627, 6.994, 15.937], [4.505, 2.32, 23.235], [9.812, -0.459, 19.964], [7.246, 2.602, 10.339], [2.693, 5.186, 14.072], [8.429, 5.656, 11.877], [4.605, 7.052, 18.02], [1.078, 2.151, 17.704], [3.254, 1.646, 16.363], [8.598, 3.813, 14.841], [9.859, 2.191, 19.686], [0.618, 0.65, 14.561], [1.901, 8.333, 12.395], [4.822, 3.026, 16.217], [4.416, -0.17, 15.764], [8.342, 8.135, 15.691], [4.246, 0.992, 12.253], [1.964, 3.608, 16.459]]}, "run_times": ["melt and quench of 2 cells with the learned potential PET-MAD, 64 runs (160 atoms): 2,066 to 4,854 s each on 4 vCPUs (AMD EPYC, Intel Xeon).", "r²SCAN relaxation, 127 runs (160 atoms): 124 to 1,353 s each on 16 vCPUs (AMD EPYC, Intel Xeon).", "HSE06 single point, 4 runs (160 atoms): 469 to 1,361 s each on 16 vCPUs (AMD EPYC, Intel Xeon)."]}